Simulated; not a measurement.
{"formula": "AgIn2PSe2", "space_group": "I-4m2", "property": "point defect", "of": {"defect": "P vacancy"}, "method": {"name": "r²SCAN+rVV10 supercell at one k-point, searched from several starting structures in PBEsol, corrected for its size, and set against HSE06's band edges", "program": "VASP 6.6.1, with our DFT code for the band edges and the permittivity, and pydefect 0.10.1 for the correction", "known_error": "Seven anion vacancies' levels were 0.6 eV from measured ones on average; formation energies were 0.5 eV off for Schottky and Frenkel pairs, nearly all in halides, and a like calculation of neutral oxygen vacancies was 0.8 eV off."}, "notes": ["The remaining notes are on the crystal's structure and ground state.", "r²SCAN+rVV10 puts Cu's and Ag's filled d levels too high, so such a compound's gap is typically 0.6 to 1.1 eV too narrow, and can close."], "caution": "Some of these results are doubtful; see the notes after them.", "structure": {"cell": {"a": 4.18, "c": 18.456}, "sites": [["Ag", "2a", 0, 0, 0], ["In", "4e", 0, 0, 0.3289], ["P", "2c", 0, 0.5, 0.25], ["Se", "4f", 0, 0.5, 0.5865]], "relaxed_in": "r²SCAN+rVV10", "starting_structure": "a calculated one, made by putting other elements into a structure from the Materials Project or the Crystallography Open Database and relaxing it with the learned potential PET-OMat"}, "values": {"host_band_gap_eV": 0.86, "stable_charges": [1, -1], "further_charges_may_be_stable": true, "transition_levels": [{"charges": "+1/-1", "above_valence_band_eV": 0.75, "below_conduction_band_eV": 0.1}], "formation_energy_with_fermi_level_at_valence_band_top_eV": {"+1": 1.8, "-1": 3.31, "-2": 4.5, "-3": 5.97}, "formation_energy_with_fermi_level_in_mid_gap_eV": 2.23, "growth_for_these_energies": {"favours_the_defect": "most", "chemical_potentials_from_elements_at_0_K_eV": {"P": -0.06}, "in_equilibrium_with": ["the phases into which the crystal would decompose, in its place", "elemental Ag", "solid AgP₂ from the Materials Project"]}}, "ground_state": {"method": "r²SCAN+rVV10", "program": "our DFT code", "energy_above_hull_meV_per_atom": 16, "magnetic_order": "none"}, "notes_on_the_results": {"notes": ["Charges from +3 to −3 were calculated, in a supercell of 54 atoms whose images lie 12.5 Å apart. There, at one mean-value k-point, away from Γ, VASP relaxed 18 defect structures with PBEsol, and then, with r²SCAN+rVV10, the best at each charge that the defect held. A relaxation stops, often at its first step in the second functional, once it is predicted to gain under 4 meV more in the first or 8 meV in the second, and that gain is counted. One that runs out of steps may have up to 50 meV left. The size correction (after Kumagai and Oba) uses a static permittivity of 10.1 to 11.3 by axis, from our DFT code's perturbation theory with r²SCAN. That functional gives this crystal a direct gap of only 0.37 eV, so the permittivity is a rough one, from a coarse k-mesh that avoids the points of high symmetry.", "Aligned by the mean electrostatic potential, HSE06's valence-band top lies 0.34 eV below r²SCAN+rVV10's, and its conduction-band bottom 0.20 eV above r²SCAN+rVV10's, whose gap is 0.31 eV with the supercell's settings. Unless it is said below, a deep level stays put while those edges move, so its depth changes by that edge's shift.", "The level (+1/−1) takes more than one electron at once, but there the charge 0 lies 0.09 eV higher by a hydrogen-like estimate, so near that a negative U isn't shown.", "At a charge of +1, its 4 nearest In (at first 2.55 Å away) move by up to 0.9 Å outwards and 0.5 Å inwards. At a charge of −1, its 4 nearest In (at first 2.55 Å away) move about 0.35 Å inwards.", "These energies put the crystal 16 meV per atom above its competing phases of other formulas, which is within the functional's error, so it is taken as level with them, which narrows the chemical potentials' range or fixes them.", "With the Fermi level at the valence-band top, Se on P's site and a distant vacancy of Se together cost 0.7 eV less, so there this vacancy may turn into such a pair.", "The size correction reaches 1.6 eV, so the energy at a charge of −3 is less sure. The level (+1/−1) lies so near the conduction-band bottom that the charge −1 may not be stable."]}, "run_times": {"this_property": ["Our DFT code, r²SCAN single point, 2 runs (6 atoms): 8 s (64 k-points) and 12 s (243 k-points) on 4 vCPUs (AMD EPYC).", "Our DFT code, r²SCAN single point with band energies, 4 runs (6 atoms): from 8 s (147 k-points, bands at 4 k-points) to 20 s (144 k-points, bands at 92 k-points) on 4 vCPUs (AMD EPYC), summing to 49 s.", "Our DFT code, HSE06 single point, 2 runs (6 atoms, 147 k-points): 35 to 42 s each on 16 vCPUs (AMD EPYC).", "Our DFT code, r²SCAN DFPT permittivity and Born charges with their ground state (6 atoms, 64 k-points): 3.1 min on 4 vCPUs (AMD EPYC).", "Our DFT code, r²SCAN DFPT Γ-point phonons with their ground state (6 atoms, 64 k-points): 12 min on 4 vCPUs (AMD EPYC).", "pydefect, finite-size charge corrections, 19 runs: 2 to 3 s each on 4 vCPUs (AMD EPYC), summing to 42 s.", "Its runs, timed or not, include those on the perfect crystal, and any on an element, but not those behind its hull of competing phases."]}}